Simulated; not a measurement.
{"material": "amorphous Ta₆₆Y₂₁Al₁₃ oxide", "family": "amorphous high-κ oxides", "design": {"base": "Ta", "second": "Al", "second_percent": 13, "third": "Y", "third_percent": 21, "fourth": null, "fourth_percent": 0, "nitrogen": 0}, "nominal_atomic_percent": {"Al": 4.11, "O": 68.35, "Ta": 20.89, "Y": 6.65}, "method": "One cell of this glass, which learned potentials quenched from the melt and DFT then relaxed. One cell's values scatter about the glass's. Springs kept the hot anions from pairing. So fast a quench leaves more disorder than a real glass has, and the composition may really crystallise or unmix. VASP then calculated the cells in r²SCAN+rVV10 at one k-point, without spin. A cell counts as relaxed if no force is over 0.15 eV/Å. A learned potential proposes how the ions follow a strain or a field, and directions in which it slides are pinned. That can leave one cell's modulus a fifth too high. The moduli are Voigt's averages, an upper bound. Neighbours are counted within 1.32 times the cation's usual distance to its three nearest anions, and their means are over the cations. The mean bond length averages each kind of bond's median. The formation energy is from the elements' crystals and molecules, whose runs had their own cutoff and k-meshes, with no correction. The electrons' responses are plain r²SCAN's. The spectrum is of independent electrons on a finer mesh, with the empty bands raised by HSE06's shift. Tauc's line is fitted where α is 30,000 to 200,000 per cm, and no gap is given where it ends well below the cells' lowest transitions. The index is at 633 nm, from ε∞ in a finite field, with that spectrum's dispersion.", "check_against_measurements": {"summary": "Against measurements on dense films and bulk glasses of oxides and oxynitrides, this method's mean error, and its root-mean-square error in a change, were: density 1% low and 5% (45 cases); Young's modulus 18% low and 21% (29 cases); index 1% high and 3% (34 cases); dielectric constant κ 3% low and 37% (76 cases); Tauc gap 13% low and 23% (31 cases, and 1 with no value). Over amorphous materials of all sorts, they were 1% high and 2% for 50 bond lengths, and 1% high and 13% for 53 coordination numbers. No formation energy or thermal conductivity was compared.", "properties": {"density": {"bar": "met", "least_change_taken_as_resolved": "12%"}, "Young's modulus": {"bar": "missed, with an error in a change of 21% (23% among films), against a bar of 11% and 64% for predicting no change", "least_change_taken_as_resolved": "26%"}, "refractive index": {"bar": "missed, with an error in a change of 4.1% among films, against a bar of 3.5% and 19% for predicting no change", "least_change_taken_as_resolved": "7%"}, "dielectric constant κ": {"bar": "missed, with an error in a change of 37% (45% among films), against a bar of 15% and 90% for predicting no change", "least_change_taken_as_resolved": "57%"}, "Tauc gap": {"bar": "missed, with an error in a change of 23%, against a bar of 9% and 39% for predicting no change", "least_change_taken_as_resolved": "26%"}, "mean bond length": {"bar": "missed, with an error in a change of 2.7% among films, against a bar of 2% and 22% for predicting no change", "least_change_taken_as_resolved": "4%"}, "mean coordination number": {"bar": "missed, with an error in a change of 13% (15% among films), against a bar of 10% and 69% for predicting no change", "least_change_taken_as_resolved": "17%"}}}, "atoms_in_the_cell": {"Al": 4, "O": 70, "Ta": 22, "Y": 6}, "density_g_per_cm3": 6.87, "youngs_modulus_gpa": 96.849, "mean_coordination": 5.875, "mean_bond_length_angstrom": 2.041, "formation_energy_ev_per_atom": -3.198, "bulk_modulus_gpa": 85.859, "shear_modulus_gpa": 36.909, "failures": [], "structure_from_the_learned_potential": {"cubic_cell_side_angstrom": 11.184, "positions_angstrom": {"Al": [[9.777, 4.957, 10.262], [4.453, 10.848, 0.375], [6.13, 9.038, 6.733], [8.798, 6.988, 1.166]], "O": [[0.644, 11.018, 10.704], [0.709, 4.32, 2.237], [7.708, 0.343, 7.253], [9.184, 2.816, 2.717], [5.43, 5.585, 4.224], [4.564, 7.335, 2.218], [2.132, 6.636, 8.682], [5.125, 9.613, 8.095], [9.57, 6.973, 7.728], [1.616, 2.275, 0.479], [1.56, 9.267, 3.386], [7.904, 4.723, 5.572], [10.456, 9.838, 3.278], [6.338, 2.758, 6.757], [3.291, 4.42, 2.494], [2.962, 6.854, 4.705], [4.38, 5.256, 8.345], [6.973, 5.73, 7.604], [6.417, 10.263, 5.586], [9.324, 2.985, 6.712], [3.701, 7.683, 10.686], [0.607, 8.174, 6.747], [5.567, 1.001, 0.655], [1.813, 7.061, 2.292], [2.311, 0.359, 4.457], [10.607, 6.411, 1.317], [6.025, 3.582, 2.442], [8.494, 5.774, 2.45], [1.811, 3.163, 4.278], [7.702, 1.782, 4.676], [8.741, 4.854, 8.868], [10.477, 1.319, 4.774], [0.357, 8.543, 9.22], [9.556, 8.648, 1.197], [10.237, 10.544, 8.476], [7.764, 2.477, 8.95], [5.626, 5.682, 0.69], [5.699, 9.541, 0.199], [0.032, 5.732, 9.705], [10.261, 4.433, 4.306], [2.968, 4.903, 10.92], [2.715, 9.363, 7.874], [1.844, 0.401, 8.167], [7.618, 8.715, 7.688], [7.5, 10.682, 2.115], [6.236, 7.302, 9.691], [11.051, 2.136, 9.704], [4.463, 0.691, 6.62], [3.329, 11.156, 10.23], [9.437, 10.845, 0.205], [7.404, 10.943, 10.014], [0.404, 10.55, 5.945], [8.807, 8.756, 9.886], [10.916, 7.01, 3.91], [4.116, 9.463, 4.31], [7.692, 7.356, 5.117], [9.869, 3.915, 0.454], [3.508, 1.656, 2.436], [5.316, 0.963, 9.043], [0.799, 8.64, 0.645], [8.652, 6.322, 10.696], [5.449, 0.956, 4.064], [3.735, 10.275, 1.879], [0.423, 5.556, 6.447], [7.975, 1.924, 0.415], [7.248, 7.919, 1.116], [2.828, 2.662, 9.058], [5.565, 3.395, 10.341], [5.343, 7.488, 6.477], [0.588, 1.201, 2.575]], "Ta": [[5.384, 7.537, 0.308], [9.98, 4.62, 2.263], [0.469, 11.067, 4.086], [3.198, 8.064, 3.389], [3.885, 11.075, 8.292], [8.031, 6.89, 8.928], [7.753, 9.782, 0.606], [9.343, 2.719, 4.804], [3.871, 0.041, 3.514], [5.016, 5.056, 2.413], [1.968, 2.707, 2.499], [10.719, 9.505, 10.691], [0.091, 8.206, 2.489], [3.945, 4.064, 9.639], [0.849, 9.867, 7.63], [6.49, 6.139, 5.653], [6.559, 1.757, 10.299], [6.245, 0.923, 5.901], [0.441, 6.67, 7.954], [7.783, 3.714, 7.533], [1.535, 1.471, 9.942], [8.36, 10.327, 8.494]], "Y": [[10.242, 1.67, 0.61], [9.626, 6.296, 5.486], [1.627, 6.574, 11.126], [4.081, 7.499, 8.404], [7.013, 1.682, 2.415], [1.439, 5.313, 4.243]]}}, "structure_relaxed_by_dft": {"cubic_cell_side_angstrom": 11.154, "positions_angstrom": {"Al": [[9.75, 4.928, 10.245], [4.422, 10.816, 0.388], [6.125, 9.014, 6.69], [8.767, 6.979, 1.167]], "O": [[0.636, 11.005, 10.659], [0.712, 4.332, 2.208], [7.656, 0.331, 7.248], [9.146, 2.817, 2.734], [5.431, 5.572, 4.185], [4.569, 7.325, 2.209], [2.143, 6.606, 8.67], [5.128, 9.595, 8.056], [9.555, 6.942, 7.721], [1.622, 2.275, 0.453], [1.554, 9.255, 3.391], [7.895, 4.693, 5.554], [10.414, 9.817, 3.254], [6.307, 2.741, 6.753], [3.274, 4.406, 2.491], [2.959, 6.855, 4.712], [4.38, 5.247, 8.294], [6.959, 5.702, 7.576], [6.42, 10.23, 5.536], [9.316, 2.978, 6.717], [3.68, 7.681, 10.664], [0.591, 8.122, 6.721], [5.541, 0.994, 0.658], [1.827, 7.053, 2.282], [2.293, 0.373, 4.46], [10.572, 6.415, 1.339], [5.998, 3.553, 2.419], [8.453, 5.774, 2.45], [1.763, 3.137, 4.254], [7.689, 1.766, 4.681], [8.697, 4.839, 8.867], [10.472, 1.335, 4.774], [0.362, 8.503, 9.194], [9.526, 8.636, 1.19], [10.212, 10.494, 8.453], [7.77, 2.455, 8.941], [5.632, 5.662, 0.667], [5.677, 9.522, 0.203], [0.045, 5.69, 9.701], [10.246, 4.439, 4.295], [2.995, 4.896, 10.907], [2.709, 9.331, 7.82], [1.83, 0.396, 8.137], [7.601, 8.673, 7.666], [7.481, 10.641, 2.15], [6.213, 7.284, 9.663], [10.993, 2.168, 9.662], [4.432, 0.672, 6.567], [3.324, 11.12, 10.195], [9.408, 10.817, 0.19], [7.364, 10.907, 10.002], [0.371, 10.501, 5.919], [8.78, 8.73, 9.862], [10.906, 6.997, 3.915], [4.111, 9.45, 4.335], [7.688, 7.341, 5.098], [9.828, 3.903, 0.471], [3.493, 1.642, 2.413], [5.301, 0.982, 8.997], [0.804, 8.631, 0.648], [8.649, 6.312, 10.673], [5.433, 0.978, 4.048], [3.707, 10.224, 1.888], [0.438, 5.512, 6.434], [7.962, 1.899, 0.433], [7.228, 7.905, 1.106], [2.815, 2.672, 9.009], [5.557, 3.389, 10.31], [5.337, 7.463, 6.454], [0.568, 1.199, 2.537]], "Ta": [[5.363, 7.526, 0.321], [9.949, 4.621, 2.276], [0.461, 11.05, 4.07], [3.196, 8.067, 3.389], [3.875, 11.05, 8.252], [8.0, 6.866, 8.911], [7.724, 9.775, 0.616], [9.322, 2.73, 4.807], [3.857, 0.052, 3.518], [5.005, 5.04, 2.385], [1.954, 2.706, 2.468], [10.69, 9.478, 10.66], [0.087, 8.188, 2.482], [3.945, 4.061, 9.597], [0.844, 9.816, 7.597], [6.481, 6.117, 5.629], [6.546, 1.746, 10.276], [6.238, 0.922, 5.883], [0.447, 6.621, 7.947], [7.764, 3.699, 7.525], [1.51, 1.485, 9.875], [8.331, 10.287, 8.48]], "Y": [[10.215, 1.665, 0.609], [9.614, 6.301, 5.485], [1.643, 6.557, 11.111], [4.083, 7.486, 8.382], [7.006, 1.672, 2.43], [1.463, 5.292, 4.244]]}}, "run_times": ["melt and quench on the learned potential PET-MAD-S 1.6 (with VASP's single points, to correct its pressure), 6 runs (101 to 102 atoms): 7,457 to 8,630 s each on 4 vCPUs (AMD EPYC).", "r²SCAN+rVV10 relaxation in VASP, 6 runs (101 to 102 atoms): 403 to 1,710 s each on 16 vCPUs (AMD EPYC, Intel Xeon).", "r²SCAN response to a field in VASP, 4 runs (101 atoms): 963 to 2,849 s each on 16 vCPUs (AMD EPYC, Intel Xeon).", "r²SCAN+rVV10 force constants in VASP, 4 runs (101 atoms): 420 to 1,000 s each on 16 vCPUs (AMD EPYC, Intel Xeon).", "r²SCAN+rVV10 elastic constants in VASP, 6 runs (101 to 102 atoms): 930 to 1,485 s each on 16 vCPUs (AMD EPYC).", "HSE06 levels in VASP, 4 runs (101 atoms): 252 to 333 s each on 16 vCPUs (AMD EPYC).", "r²SCAN optical spectrum in VASP, 4 runs (101 atoms): 557 to 1,455 s each on 16 vCPUs (AMD EPYC)."]}